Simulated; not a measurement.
{"formula": "C8H6CdClN3O3S", "space_group": "P2_1", "property": "second-order optical susceptibility", "method": {"name": "r²SCAN perturbation theory to third order, for the electrons at low frequency with the ions held, on the structure from r²SCAN+rVV10", "program": "The DFT code, with our own scripts for the figures over directions", "known_error": "In our tests on 17 crystals with gaps over 1.5 eV in r²SCAN, a main entry was typically 15% from the one measured with infrared light and at worst 3 times it, in NaNO₂, and small entries were far rougher."}, "notes": ["The response has local fields but no excitons, and keeps r²SCAN's own gap, which is about 4.3 eV on its k-mesh, though a mesh can miss the band edges.", "d is half of χ⁽²⁾, in Voigt's notation with x along a, y along b and z normal to both. Symmetry, and Kleinman's at low frequency, gives the entries that aren't listed, and all change sign in the inverted crystal.", "A powder's d is Kurtz and Perry's root mean square over orientations, which ignores phase matching. The largest d is a size, without its sign.", "Miller's ratio is the powder's d over the cube of the mean linear susceptibility.", "The groups that contain hydrogen are held in one orientation here. In a real crystal such groups often turn or are disordered, which can average their share of the effect away.", "The remaining notes are on the crystal's structure and ground state.", "The gap in r²SCAN+rVV10 is typically 20 to 30% too narrow, by our tests."], "values": {"powder_d_pm_per_V": 0.33, "largest_d_with_pump_and_harmonic_polarised_alike_pm_per_V": 0.56, "light_polarised_for_that_d": "at θ = 76° from z and φ = 81° from x", "d_pm_per_V": {"d22": 0.56, "d23": 0.21, "d14": 0.13, "d16": 0.08}, "refractive_indices_for_light_polarised": {"along b": 1.639, "at θ = 49° from z and φ = 180° from x": 1.645, "at θ = 41° from z and φ = 0° from x": 1.849}, "miller_ratio_pm_per_V": 0.046}, "structure": {"cell": {"a": 6.55, "b": 7.757, "c": 10.353, "beta": 99.32}, "sites": [["Cd", "2a", 0.0141, 0.0004, 0.4935], ["C", "2a", 0.0299, 0.7918, 0.9763], ["C", "2a", 0.0219, 0.247, 0.903], ["C", "2a", 0.12, 0.2872, 0.1352], ["C", "2a", 0.2216, 0.1964, 0.8919], ["C", "2a", 0.3192, 0.2371, 0.1228], ["C", "2a", 0.3714, 0.1898, 0.0029], ["C", "2a", 0.3964, 0.6041, 0.7204], ["C", "2a", 0.4344, 0.8801, 0.7006], ["O", "2a", 0.1212, 0.6124, 0.3226], ["O", "2a", 0.1305, 0.926, 0.3008], ["O", "2a", 0.3654, 0.7471, 0.1996], ["N", "2a", 0.2447, 0.6598, 0.6324], ["N", "2a", 0.2676, 0.834, 0.6203], ["N", "2a", 0.4815, 0.2391, 0.2333], ["H", "2a", 0.0849, 0.3222, 0.2303], ["H", "2a", 0.1864, 0.8317, 0.97], ["H", "2a", 0.2605, 0.1658, 0.7968], ["H", "2a", 0.4281, 0.4719, 0.7501], ["H", "2a", 0.4983, 1.0087, 0.7141], ["H", "2a", 0.4717, 0.6528, 0.0049], ["S", "2a", 0.1647, 0.7585, 0.2416], ["Cl", "2a", 0.2594, 0.2591, 0.5162]], "relaxed_in": "r²SCAN+rVV10", "starting_structure": "a measured one from the Crystallography Open Database"}, "ground_state": {"method": "r²SCAN+rVV10", "program": "dft", "energy_above_hull_meV_per_atom": 251, "magnetic_order": "none"}, "run_times": {"this_property": ["r²SCAN DFPT Raman tensors and χ⁽²⁾ with their ground state (46 atoms, 12 k-points, 48-point k-mesh for the density and further k-points of its own for the field's response): 3.2 min on 16 vCPUs (Intel Xeon)."]}}